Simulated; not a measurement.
{"material": "amorphous SiO₂/largely crystalline HfO₂ with an oxide layer of 75% Pm and 25% Mg", "family": "dipole layers between amorphous silica and largely crystalline hafnia", "design": {"dopant": "Pm", "codopant": "Mg", "share": 25}, "added_cations_1e14_per_cm2": {"Mg": 1.81, "Pm": 5.44}, "method": "Learned potentials made this structure. NEP89 quenched the two films, and PET-MAD relaxed them, and then, with every mass set to 25 u, melted the middle of the stack at 5000 K, held it at 3200 K for 4.5 ps, cooled it to 1400 K in 9 ps and then to 100 K, and relaxed it. r²SCAN in our DFT code at 500 eV (PAW, Γ point, dipole correction) then relaxed it for up to 12 steps, towards 0.12 eV/Å. Atoms tagged 0 stayed where the potentials put them, and those tagged 2 moved as one body. The undoped stacks' and crystalline oxides' values were calculated beforehand in our DFT code, with the same PAW files. A threshold shift is the vacuum step of a blank, which is the same stack with a layer of HfO₂, less this stack's. The learned potential is poor for open 4f shells, so it melted La in place of Pm, and only the DFT relaxation tells the two apart. There Pm is trivalent, with its 4f electrons held in the core, so their levels are left out of the gap.", "check_against_measurements": "This method missed its check: for six elements, differences between mean shifts were 0.32 V off, where 0.25 was allowed and predicting no change gives 0.44. That supports a large change's direction, and not its size. The other quantities are unchecked. No measured shift was compared for Pm.", "limits": "There is no silicon channel, gate metal or fixed charge, and the layer was put at the interface by hand. The potentials have no explicit long-range electrostatics. PET-MAD's energies favour large dipoles more than r²SCAN's do, so it probably exaggerates differences between layers. The slab's free faces can set its gap. The melt's height is fixed by an assumed volume for each oxide, which the added thickness mostly repeats.", "note": "This is one small glass. Its step scatters from glass to glass by 0.6 to 1.2 V, depending on the layer, so only the mean of many is a prediction. A state's shares are as our DFT code divides it among the atoms, and another division would give other shares.", "caution": "Some of these results are doubtful; see the notes after them.", "zero_of_the_shifts": "The blank only adds HfO₂ to HfO₂, which should shift nothing, yet its vacuum step lies 0.26 ± 0.05 V from that of the stack with no layer, for an unknown cause. So the zero of these shifts is unsure by about that much, and those from the blank were mostly more negative than the measured ones.", "threshold_shift_of_all_cells_V": {"mean": -0.619, "standard_error": 0.078, "cells": 128, "mean_from_the_stack_with_no_layer": -0.355}, "r2SCAN": {"vacuum_step_hafnia_less_silica_eV": -2.258, "slab_gap_eV": 4.053, "highest_filled_state_shares": {"Si": 0.03, "O": 0.95, "Hf": 0.0, "Pm": 0.0, "Mg": 0.01}, "lowest_empty_state_shares": {"Si": 0.0, "O": 0.43, "Hf": 0.54, "Pm": 0.02, "Mg": 0.0}, "threshold_shift_V": 0.732, "largest_force_left_eV_per_angstrom": 0.849, "dopants": {"Mg": {"effective_coordination_number": 3.94, "oxygen_bond_angstrom": 1.973, "share_of_its_oxygens_on_Si": 0.75, "share_of_its_oxygens_on_Hf": 0.38}, "Pm": {"effective_coordination_number": 5.34, "oxygen_bond_angstrom": 2.37, "share_of_its_oxygens_on_Si": 0.79, "share_of_its_oxygens_on_Hf": 0.46}}, "Si_O_Si_bridges": 36, "oxygens_on_one_Si": 24, "O_O_bonds": 0}, "structure_from_the_learned_potentials": {"cell_angstrom": [10.5, 10.5, 29.0], "elements": "Si Si O O Si O Si O Si Si O O O O O O Si O O Si O O Si O O O O O Si O O O O Si O O Si Si O O Si O Si Si O O Si Si O O O O O O Si O O O O O O O Si O O Si O Si Si O O Si O O O Hf Hf O Hf Hf O Hf Hf O O O O O O Hf O O O O O O O O O Hf Hf O O O Hf Hf O O O Hf O O O O Hf O Hf O O Hf Hf O Hf Hf Hf Hf O O O O O Hf O Hf O O O O O Hf O O O Hf Pm O O Pm O Mg Pm O O O Pm Mg O O O O Pm O Pm", "tags": "1010111100011110001000011011000000011001111000111010100111000110000100011122122211121221221112212221211211121222212111221211212111222211212111221111111111111111111", "positions_angstrom": [[10.064, 3.788, 16.754], [3.743, 7.962, 6.189], [6.905, 8.473, 12.456], [6.683, 7.696, 8.084], [2.552, 5.042, 13.973], [1.288, 7.778, 9.569], [5.804, 8.353, 11.236], [2.717, 5.62, 9.23], [7.82, 4.75, 7.242], [2.595, 2.684, 7.518], [5.491, 1.182, 6.355], [4.33, 8.139, 14.92], [1.976, 6.538, 14.273], [2.45, 0.343, 12.499], [6.204, 9.657, 10.26], [7.615, 5.301, 8.76], [2.109, 6.927, 8.498], [10.08, 1.79, 8.354], [6.156, 6.924, 10.474], [6.416, 6.373, 8.968], [4.412, 10.348, 8.317], [3.906, 3.559, 7.837], [4.159, 0.345, 6.781], [8.693, 9.984, 15.404], [4.923, 0.466, 13.384], [9.396, 4.462, 7.078], [6.002, 3.667, 12.226], [4.453, 0.967, 10.744], [6.806, 7.455, 6.472], [1.114, 6.364, 7.366], [6.284, 1.548, 8.852], [2.072, 2.208, 8.954], [2.573, 7.153, 5.337], [4.028, 4.717, 8.958], [5.128, 5.672, 8.305], [10.247, 2.493, 15.868], [10.483, 8.769, 9.402], [6.64, 1.864, 7.286], [7.368, 5.939, 6.216], [3.204, 4.509, 15.39], [4.829, 7.968, 16.459], [3.477, 3.696, 17.869], [9.812, 9.723, 14.24], [9.496, 8.738, 6.544], [3.752, 9.564, 5.889], [1.523, 3.654, 6.845], [3.902, 1.03, 12.275], [0.716, 1.368, 9.436], [4.372, 4.109, 10.395], [0.493, 5.216, 5.149], [7.663, 2.365, 13.905], [6.892, 3.44, 7.009], [10.134, 8.209, 13.799], [9.544, 8.254, 8.105], [1.056, 6.641, 5.774], [3.788, 5.144, 12.854], [9.578, 8.627, 10.67], [0.734, 10.235, 9.261], [3.296, 7.754, 7.753], [2.926, 1.389, 6.628], [8.011, 1.134, 6.889], [9.319, 0.109, 12.959], [4.432, 3.907, 11.976], [10.473, 7.84, 5.592], [5.292, 7.533, 5.856], [9.605, 1.288, 6.86], [10.063, 10.273, 6.479], [5.344, 0.383, 9.537], [0.107, 3.94, 6.141], [7.954, 8.522, 6.002], [10.096, 2.412, 5.752], [7.032, 3.755, 13.489], [7.957, 6.348, 15.721], [8.621, 7.858, 17.947], [2.017, 4.104, 22.034], [8.736, 0.603, 23.416], [7.116, 2.345, 18.325], [4.735, 7.609, 21.841], [3.49, 0.606, 23.426], [6.151, 2.355, 22.315], [8.658, 5.805, 19.385], [2.008, 9.416, 18.57], [2.092, 2.273, 18.638], [9.987, 4.108, 21.83], [0.698, 2.305, 20.177], [9.986, 0.606, 21.834], [4.786, 2.359, 23.792], [6.021, 0.584, 18.345], [4.736, 0.609, 21.838], [0.903, 5.856, 22.316], [3.438, 5.909, 19.346], [6.198, 7.492, 18.495], [0.622, 3.769, 18.097], [9.984, 7.607, 21.831], [2.016, 7.608, 22.036], [0.668, 10.432, 14.847], [10.034, 2.358, 23.79], [7.594, 9.356, 23.84], [7.593, 5.851, 23.845], [7.192, 9.345, 18.456], [6.15, 9.356, 22.318], [8.649, 2.46, 19.783], [6.094, 4.37, 18.146], [2.343, 2.356, 23.851], [9.888, 7.604, 19.589], [9.741, 0.66, 19.698], [5.767, 5.81, 20.324], [2.344, 9.356, 23.85], [0.694, 9.408, 20.147], [3.488, 7.606, 23.428], [7.265, 0.605, 22.024], [4.736, 4.113, 21.84], [2.015, 0.606, 22.038], [5.924, 9.37, 20.166], [0.903, 2.355, 22.319], [5.926, 2.448, 20.046], [7.514, 6.143, 17.638], [6.03, 2.386, 16.475], [10.035, 9.352, 23.79], [8.739, 7.602, 23.417], [9.818, 4.196, 19.755], [7.592, 2.353, 23.839], [4.59, 0.579, 19.749], [4.649, 7.496, 19.764], [0.902, 9.355, 22.319], [5.003, 4.101, 16.356], [7.266, 4.106, 22.025], [3.415, 2.386, 20.078], [8.478, 0.701, 17.926], [0.674, 0.58, 18.138], [7.262, 7.604, 22.032], [3.488, 4.105, 23.427], [10.034, 5.853, 23.787], [8.739, 4.103, 23.415], [0.562, 5.836, 20.155], [3.606, 8.105, 17.572], [4.785, 5.856, 23.802], [8.682, 9.42, 19.892], [2.342, 5.856, 23.847], [4.625, 4.209, 19.715], [0.886, 7.77, 18.147], [6.08, 9.028, 16.533], [4.787, 9.358, 23.796], [6.148, 5.853, 22.323], [6.602, 0.576, 14.936], [8.012, 5.022, 13.21], [3.192, 0.622, 18.18], [6.387, 6.74, 14.125], [3.57, 2.633, 12.5], [8.372, 9.535, 11.678], [2.1, 5.88, 17.375], [1.255, 4.203, 13.493], [4.32, 8.299, 11.827], [8.616, 3.925, 17.535], [9.995, 5.98, 14.063], [9.983, 0.638, 16.462], [6.002, 4.382, 14.644], [3.417, 9.261, 19.949], [0.062, 5.205, 16.169], [0.344, 1.833, 10.914], [0.619, 1.859, 13.086], [5.287, 6.319, 16.439], [2.673, 8.666, 13.362]]}, "structure_after_r2SCAN": {"cell_angstrom": [10.5, 10.5, 29.0], "elements": "Si Si O O Si O Si O Si Si O O O O O O Si O O Si O O Si O O O O O Si O O O O Si O O Si Si O O Si O Si Si O O Si Si O O O O O O Si O O O O O O O Si O O Si O Si Si O O Si O O O Hf Hf O Hf Hf O Hf Hf O O O O O O Hf O O O O O O O O O Hf Hf O O O Hf Hf O O O Hf O O O O Hf O Hf O O Hf Hf O Hf Hf Hf Hf O O O O O Hf O Hf O O O O O Hf O O O Hf Pm O O Pm O Mg Pm O O O Pm Mg O O O O Pm O Pm", "tags": "1010111100011110001000011011000000011001111000111010100111000110000100011122122211121221221112212221211211121222212111221211212111222211212111221111111111111111111", "positions_angstrom": [[10.679, 3.806, 16.481], [3.743, 7.962, 6.189], [6.906, 8.483, 12.37], [6.683, 7.696, 8.084], [2.805, 5.19, 13.781], [1.267, 7.771, 9.559], [5.834, 8.372, 11.147], [2.724, 5.626, 9.248], [7.82, 4.75, 7.242], [2.595, 2.684, 7.518], [5.491, 1.182, 6.355], [4.616, 8.025, 14.719], [2.104, 6.683, 13.848], [2.727, 0.546, 12.72], [6.294, 9.68, 10.196], [7.615, 5.301, 8.76], [2.109, 6.927, 8.498], [10.08, 1.79, 8.354], [6.154, 6.913, 10.467], [6.416, 6.373, 8.968], [4.412, 10.348, 8.317], [3.906, 3.559, 7.837], [4.159, 0.345, 6.781], [8.915, 10.08, 15.65], [5.28, 0.442, 13.336], [9.396, 4.462, 7.078], [6.351, 3.929, 11.885], [4.543, 0.983, 10.777], [6.806, 7.455, 6.472], [1.114, 6.364, 7.366], [6.284, 1.548, 8.852], [2.072, 2.208, 8.954], [2.573, 7.153, 5.337], [4.028, 4.717, 8.958], [5.128, 5.672, 8.305], [10.778, 2.509, 15.552], [10.507, 8.806, 9.372], [6.64, 1.864, 7.286], [7.368, 5.939, 6.216], [3.558, 4.877, 15.235], [5.289, 7.971, 16.184], [4.05, 3.801, 17.593], [9.685, 9.657, 14.245], [9.496, 8.738, 6.544], [3.752, 9.564, 5.889], [1.523, 3.654, 6.845], [4.203, 1.129, 12.354], [0.738, 1.343, 9.415], [4.392, 4.011, 10.336], [0.493, 5.216, 5.149], [8.11, 2.738, 13.558], [6.892, 3.44, 7.009], [9.513, 8.12, 13.858], [9.544, 8.254, 8.105], [1.056, 6.641, 5.774], [4.027, 5.259, 12.672], [9.644, 8.818, 10.678], [0.811, 10.23, 9.157], [3.296, 7.754, 7.753], [2.926, 1.389, 6.628], [8.011, 1.134, 6.889], [8.934, 0.149, 13.148], [4.736, 4.019, 11.884], [10.473, 7.84, 5.592], [5.292, 7.533, 5.856], [9.605, 1.288, 6.86], [10.063, 10.273, 6.479], [5.361, 0.384, 9.523], [0.107, 3.94, 6.141], [7.954, 8.522, 6.002], [10.096, 2.412, 5.752], [7.396, 4.092, 13.124], [8.495, 6.094, 15.604], [9.254, 7.864, 17.591], [2.694, 4.185, 21.708], [9.414, 0.684, 23.09], [7.731, 2.439, 18.0], [5.412, 7.689, 21.514], [4.167, 0.686, 23.099], [6.828, 2.435, 21.989], [9.292, 5.865, 19.153], [2.65, 9.475, 18.307], [2.766, 2.316, 18.346], [10.665, 4.188, 21.504], [1.358, 2.373, 19.868], [10.664, 0.686, 21.508], [5.463, 2.439, 23.466], [6.654, 0.664, 17.903], [5.413, 0.689, 21.512], [1.581, 5.936, 21.99], [4.089, 5.985, 19.102], [6.841, 7.653, 18.19], [1.267, 3.754, 17.777], [10.662, 7.687, 21.504], [2.693, 7.688, 21.709], [0.716, 10.215, 14.494], [10.711, 2.438, 23.464], [8.271, 9.437, 23.513], [8.27, 5.932, 23.518], [7.88, 9.444, 17.933], [6.828, 9.436, 21.992], [9.266, 2.551, 19.591], [6.68, 4.433, 17.845], [3.02, 2.436, 23.525], [10.496, 7.681, 19.238], [10.375, 0.754, 19.408], [6.452, 5.896, 19.982], [3.022, 9.436, 23.524], [1.343, 9.472, 19.858], [4.166, 7.686, 23.101], [7.943, 0.686, 21.698], [5.413, 4.193, 21.514], [2.693, 0.686, 21.711], [6.616, 9.507, 19.812], [1.58, 2.435, 21.993], [6.576, 2.491, 19.721], [8.062, 6.139, 17.484], [6.605, 2.589, 16.12], [10.712, 9.432, 23.464], [9.417, 7.682, 23.09], [10.439, 4.221, 19.441], [8.27, 2.433, 23.513], [5.29, 0.633, 19.403], [5.3, 7.6, 19.443], [1.579, 9.435, 21.992], [5.491, 4.295, 16.033], [7.943, 4.186, 21.699], [4.077, 2.449, 19.78], [9.147, 0.903, 17.736], [1.316, 0.621, 17.824], [7.94, 7.684, 21.706], [4.166, 4.186, 23.1], [10.712, 5.933, 23.461], [9.416, 4.183, 23.089], [1.246, 5.878, 19.757], [4.168, 8.13, 17.375], [5.463, 5.936, 23.476], [9.334, 9.484, 19.47], [3.02, 5.936, 23.52], [5.253, 4.296, 19.407], [1.49, 7.86, 17.826], [6.561, 8.984, 16.087], [5.465, 9.438, 23.47], [6.826, 5.933, 21.997], [7.159, 0.913, 14.53], [8.367, 5.373, 12.884], [3.845, 0.666, 17.88], [7.02, 7.005, 14.07], [4.111, 2.731, 12.655], [8.289, 9.63, 11.58], [2.581, 5.88, 17.306], [1.56, 4.197, 13.416], [4.314, 8.456, 11.592], [9.274, 3.913, 17.339], [10.308, 6.004, 13.973], [10.528, 0.672, 16.259], [6.349, 4.675, 14.279], [4.075, 9.346, 19.683], [0.634, 5.256, 15.96], [0.406, 1.701, 10.942], [0.786, 1.865, 13.056], [5.827, 6.379, 16.262], [3.062, 8.761, 13.304]]}, "notes_on_the_results": {"known_limit": "Where our DFT code holds a lanthanide's 4f shell in the core, it uses pslibrary's PAW files with an added f projector. That projector was set by agreement with VASP, so a repeat in VASP isn't wholly independent. "}, "run_times": ["melt and quench of 2 cells with the learned potential PET-MAD, 64 runs (163 atoms): 2,687 to 6,973 s each on 4 vCPUs (AMD EPYC, Intel Xeon).", "r²SCAN relaxation in our DFT code, 128 runs (163 atoms): 160 to 1,145 s each on 16 vCPUs (AMD EPYC, Intel Xeon).", "HSE06 single point in our DFT code, 4 runs (163 atoms): 549 to 961 s each on 16 vCPUs (AMD EPYC, Intel Xeon)."]}